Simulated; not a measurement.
{"formula": "Na2Pb3NpSe6", "space_group": "C2/m", "property": "Mössbauer parameters", "of": {"nucleus": "237Np"}, "method": {"name": "r²SCAN+rVV10", "program": "dft", "known_error": "In our tests its isomer shifts missed 6 measured ones by 6 mm/s on average, of a range of 92."}, "notes": ["The parameters are for atoms at rest. They are calculated with harder PAW data than usual. Velocities are for the γ ray of 59.54 keV. The coupling is eQVzz, for the ground level's tabulated quadrupole moment Q of +3886 mb (Stone, IAEA, INDC(NDS)-0833, 2021).", "The isomer shift is against NpAl₂, from the density at the nucleus by a straight line that is fitted to the measured shifts of 6 sites. So few sites, of which only one is in a metal, make the known error itself unsure. The one of Np(VI) was missed by 16 mm/s when it was left out of the fit. We haven't compared this nucleus's calculated couplings with measured ones.", "Spin–orbit coupling is left out, which can move the gradients at and beside Pb and Np. In our tests it moved some heavy elements' by next to nothing, and Bi's in Bi₂Se₃ by over half.", "The gradients are those of the magnetic state, whose order, uneven filling of the orbitals or slight distortion can give a site a gradient or an asymmetry that the structure's symmetry forbids.", "The remaining notes are on the crystal's structure and ground state.", "A partly filled 5f shell has several states in r²SCAN, and a calculation can end in one that is up to 0.1 eV per atom above the lowest, with another gap and another ranking of the magnetic orders.", "The ground state's moments on neptunium are the spins alone, without the orbital moments that spin–orbit coupling brings. The real moments on neptunium, and their order, may be quite different, or they may vanish.", "r²SCAN puts the filled 5f levels of neptunium too high and the empty ones too low, so the real gap may be much wider than r²SCAN's.", "With spin–orbit coupling a gap in r²SCAN+rVV10 is usually too narrow, so it needn't be nearer the real one than the gap without.", "r²SCAN+rVV10 can choose the wrong magnetic order, or give one to a crystal that really has none."], "caution": "The crystal's structure or ground state is in some doubt; see the notes after the results.", "structure": {"cell": {"a": 7.362, "b": 12.673, "c": 7.426, "beta": 108.82}, "sites": [["Na", "4g", 0, 0.1669, 0], ["Pb", "2c", 0, 0, 0.5], ["Pb", "4h", 0, 0.334, 0.5], ["Np", "2b", 0, 0.5, 0], ["Se", "4i", 0.2657, 0, 0.2449], ["Se", "8j", 0.2353, 0.3431, 0.2305]], "relaxed_in": "r²SCAN+rVV10", "starting_structure": "a calculated one from the Alexandria database"}, "values": {"sites": {"Np": {"isomer_shift_mm_per_s": 0, "quadrupole_coupling_mm_per_s": null}}}, "ground_state": {"method": "r²SCAN+rVV10", "program": "dft", "energy_above_hull_meV_per_atom": 0, "magnetic_order": "antiferromagnetic"}, "notes_on_the_results": {"notes": ["At Np the calculation gives a quadrupole coupling eQVzz of +15.16 mm/s, from Vzz = +7.75 at 80° to its shortest bond (to Se) and η = 0.83, with Vzz in 10²¹ V/m².", "No quadrupole coupling is given as a value, since the f shell may be partly filled, and this calculation can't be relied on for which of its orbitals are filled.", "No hyperfine field is given, since at Np it usually comes mostly from the 5f electrons' orbital moment, which needs spin–orbit coupling.", "The remaining notes are on the crystal's structure and ground state.", "The ground state's band edges weren't searched for again with spin–orbit coupling, so its gap with that may be too wide."]}, "run_times": {"this_property": ["r²SCAN+rVV10 single point with electric field gradients (24 atoms, 75 k-points, spin-polarised, 800 eV cutoff): 14 min on 32 vCPUs (AMD EPYC)."]}}